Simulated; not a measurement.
{"title": "On NiCl₂(10-14), one Ni atom takes 1 HCOO in exchange for the surface's halide", "sort": "ligand exchange", "process": "A model of a step in thermal atomic layer etching. Materials and reagents are varied systematically, so this pair needn't be a known or workable etch.", "surface": "NiCl₂(10-14). The reacting atom is one of the top Ni atoms, chosen for its low coordination. It starts with 5 Cl as neighbours, of which no Cl is terminal.", "notation": "Each energy is that of its equation's right side less the left, so it's negative where energy is released. What isn't in square brackets is a gas.", "series": [{"series": "On chlorides, heavier halides and chlorinated surfaces, a metal atom takes 1 HCOO in exchange for the surface's halide", "what_changes": "the surface", "here": "NiCl₂(10-14)"}, {"series": "On the (10-14) face of a dichloride of the CdCl₂ type, a metal atom takes 1 HCOO in exchange for the surface's halide", "what_changes": "the compound", "here": "NiCl₂"}, {"series": "On NiCl₂(10-14), one Ni atom takes 1 of an anionic ligand in exchange for the surface's halide", "what_changes": "the ligand", "here": "HCOO"}, {"series": "On NiCl₂(10-14), one Ni atom takes one HCOO after another", "what_changes": "their number", "here": 1}], "method": {"slab": "The slab was cut from the crystal, at r²SCAN+rVV10's lattice, as a stoichiometric and nonpolar one whose ending the learned potential PET-MAD chose. Both its sides were relaxed in r²SCAN+rVV10 before its lowest atoms were held. Its ions start in high spin, all parallel. The searches for lower electronic states keep that order, and no Hubbard U is used. For this record DFT relaxed all but the 18 held atoms of the slab's 72 (Ni₂₄Cl₄₈), in a periodic cell of 12.48 by 12.48 Å at 112° (1.44 nm²) that is 27.5 Å high.", "dft": "Plane-wave PAW DFT in our DFT code, with a cutoff of 570 eV (around which the plane waves fade out), the Γ point alone, Gaussian smearing of 0.02 eV and a dipole correction. Each gas is one molecule in a box, at the same cutoff. Structures were converged on r²SCAN+rVV10's own forces, to 0.03 eV/Å unless a doubt says otherwise, by our optimiser, in which a learned potential only chooses the next point. Each energy is then a single point with a search for lower electronic states, magnetic ones included. The values in HSE06-D3(BJ), rev-vdW-DF2, RPBE and ωB97M-V are such single points on r²SCAN+rVV10's structures, and not those methods' own minima or saddles. RPBE has no dispersion term, so can put a state that dispersion binds, as it does a large adsorbed molecule, far too high.", "search": "Each changed surface was searched with the potential PET-MAD-S 1.6, learned from r²SCAN without spin, with D3(BJ) added, in 144 to 480 relaxations from random starts, short hot dynamics, ligands placed anew and hops of anions. That potential was shown Mg in place of Ni, and Zn for the reacting atom. The lowest forms were then annealed and ranked again by a second learned potential, for further starts. Only forms in which every ligand is whole and bonded to the reacting atom, and no other metal atom has moved by over 1.6 Å, were counted. Those counts include a deeper search, from new starts and with more moves of anions, for the surface without its Ni atom and 2 Cl. The vacancy was also searched without the limit on moves, which gained 0.1 eV at most. Molecules' shapes and spins were searched with the learned potential OrbMol-v2. DFT relaxed the lowest one or few of each, and its own lowest is given. A lower form may exist.", "crystal": "The bulk crystal is NiCl₂ in the space group R-3m, relaxed in r²SCAN+rVV10, with a 7×7×7 mesh of k-points. It starts as a ferromagnet, and its largest moment in μB ends at 1.7 in HSE06-D3(BJ), 1.5 in RPBE, 1.4 in rev-vdW-DF2, 1.6 in r²SCAN+rVV10 and 1.7 in ωB97M-V."}, "known_errors": ["This sort missed our check against the temperatures at which chlorosilanes and TiCl₄ begin to etch fluoride powders, which tests only an order. Over 17 cases, the energy of an atom's whole removal from one flat face in r²SCAN+rVV10 put 28 of 38 like pairs (74%) in the measured order, where the mark was 75% and chance gives 50%. Those cases rest on seven slabs, and no other ligand or sort of surface was tested.", "A search with twice the effort and another seed led DFT to a form of one of the changed surfaces over 0.1 eV lower in 11 of 46 repeated cases (by up to 1.33 eV). Those repeats were made without any deeper search. On halides, slabs with 1.5 to 2.1 times the atoms changed 12 cases' energies by 0.076 eV on average (2.1% of their mean size), and by at most 0.22. VASP, on the same structures and where it found the same total moments, changed 26 cases' energies by 0.035 eV on average (1.3% of their mean size), and by at most 0.18. A finer k-mesh changed 24 cases' energies by 0.007 eV on average (0.2% of their mean size), and by at most 0.08.", "With two or more ligands on the atom, one search alone can miss a far lower form. ", "Molecules and crystals passed our check of the changes between like cases, against measured or tabulated enthalpies, which include the vibrations that these energies lack. r²SCAN+rVV10's mean errors, with their shares of the enthalpies' mean size, were 0.17 eV (5%) for 19 sublimations of halides, 0.10 eV (9%) for 13 gaseous dimers and adducts, 0.31 eV (33%) for 9 gas reactions that each exchange two to four F for Cl (half of it from InF₃ alone) and 0.33 eV (35%) for 4 reactions that form gaseous acetylacetonates. In the first two groups its values mostly lie above the enthalpies. On r²SCAN+rVV10's structures the four shares were 4, 8, 50 and 52% in HSE06-D3(BJ); 11, 10, 39 and 46% in rev-vdW-DF2; 43, 42, 41 and 53% in RPBE; 4, 5, 35 and 24% in ωB97M-V.", "Energies are electronic ones, extrapolated to no smearing, with no zero-point, thermal or entropy terms and no spin–orbit coupling. They hold for this slab and coverage, and the slab's size wasn't varied for this case.", "These are differences between minima. No barrier was calculated, nor any decomposition of the ligands, and each gas is the one written molecule, though some would condense or form larger ones."], "values": [{"quantity": "energy to take up the last ligand from its acid", "definition": "[the starting surface] + HCOOH → [the surface with 1 HCOO on its Ni atom and 1 Cl fewer] + HCl", "eV": {"r²SCAN+rVV10": 0.37, "HSE06-D3(BJ)": 0.52, "rev-vdW-DF2": 0.49, "RPBE": 0.64, "ωB97M-V": 0.36}, "agreement": "The 4 methods with dispersion agree on the sign, and span 0.16 eV, or 43% of r²SCAN+rVV10's value. RPBE, without dispersion, has the same sign as r²SCAN+rVV10."}, {"quantity": "energy for the atom to leave with its ligands", "definition": "[the surface with 1 HCOO on its Ni atom and 1 Cl fewer] → [the surface without its Ni atom and 2 Cl] + NiCl(HCOO)", "eV": {"r²SCAN+rVV10": 3.28, "HSE06-D3(BJ)": 3.05, "rev-vdW-DF2": 2.69, "RPBE": 1.24, "ωB97M-V": 3.29}, "agreement": "The 4 methods with dispersion agree on the sign, and span 0.60 eV, or 18% of r²SCAN+rVV10's value. RPBE, without dispersion, has the same sign as r²SCAN+rVV10."}, {"quantity": "energy for the atom to leave as its plain halide", "definition": "[the starting surface] → [the surface without its Ni atom and 2 Cl] + NiCl₂", "eV": {"r²SCAN+rVV10": 3.42, "HSE06-D3(BJ)": 3.31, "rev-vdW-DF2": 2.75, "RPBE": 1.39, "ωB97M-V": 3.47}, "agreement": "The 4 methods with dispersion agree on the sign, and span 0.72 eV, or 21% of r²SCAN+rVV10's value. RPBE, without dispersion, has the same sign as r²SCAN+rVV10."}, {"quantity": "energy of the whole removal from this site", "definition": "[the starting surface] + HCOOH → [the surface without its Ni atom and 2 Cl] + NiCl(HCOO) + HCl", "eV": {"r²SCAN+rVV10": 3.65, "HSE06-D3(BJ)": 3.56, "rev-vdW-DF2": 3.18, "RPBE": 1.87, "ωB97M-V": 3.65}, "agreement": "The 4 methods with dispersion agree on the sign, and span 0.47 eV, or 13% of r²SCAN+rVV10's value. RPBE, without dispersion, has the same sign as r²SCAN+rVV10."}, {"quantity": "energy of the whole removal from the bulk crystal", "definition": "[one Ni atom's share of the bulk crystal] + HCOOH → NiCl(HCOO) + HCl", "eV": {"r²SCAN+rVV10": 2.84, "HSE06-D3(BJ)": 2.82, "rev-vdW-DF2": 2.46, "RPBE": 1.37, "ωB97M-V": 2.81}, "agreement": "The 4 methods with dispersion agree on the sign, and span 0.38 eV, or 13% of r²SCAN+rVV10's value. RPBE, without dispersion, has the same sign as r²SCAN+rVV10."}], "states": {"about": "All of these are r²SCAN+rVV10's, unless a key names another method. An atom's number is its place in the cell, and a bonded neighbour is any atom within about 1.3 times the sum of the covalent radii. Atoms' moments are Hirshfeld's. A slab's gap and edges are those of the whole thin slab at its k-points, surface states and underside included, so they aren't the material's own. Where a molecule has no bound empty level, its LUMO is a state of its box. The dipole is the whole cell's, and is positive where its positive end is on top. Numbers differ from state to state. Positions are those of the reacting atom, its ligands and their bonded neighbours, or of the atoms around a vacancy, with the vacuum along +z.", "each": [{"state": "the starting surface", "formula": "Ni₂₄Cl₄₈", "bonded_neighbours_Å": {"Ni23": "Cl61 2.30, Cl66 2.30, Cl48 2.32, Cl58 2.41, Cl57 2.41"}, "bonds_that_tie_it_to_the_surface_Å": {"Ni23": [2.3, 2.3, 2.32, 2.41, 2.41]}, "bader_charges_e": {"Ni23": 1.11}, "moments_muB": {"cell": 48.0, "Ni23": 1.62, "sizes on the other Ni": "1.59 to 1.62"}, "gap_eV": {"r²SCAN+rVV10": 1.77, "HSE06-D3(BJ)": 3.66}, "band_edges_from_the_vacuum_eV": {"r²SCAN+rVV10": {"highest_filled": -6.74, "lowest_empty": -4.97}, "HSE06-D3(BJ)": {"highest_filled": -7.54, "lowest_empty": -3.88}}, "dipole_e_Å": 0.0, "positions_Å": "Ni23 9.66 1.98 13.49; Cl48 9.74 2.10 11.17; Cl57 9.17 4.34 13.56; Cl58 12.03 2.41 13.56; Cl61 10.26 -0.20 13.86; Cl66 7.41 1.73 13.87"}, {"state": "the surface with 1 HCOO on its Ni atom and 1 Cl fewer", "formula": "Ni₂₄CHO₂Cl₄₇", "other_starts_relaxed_by_dft_lie_higher_by_eV": [0.0, 0.0, 0.05, 0.05], "bonded_neighbours_Å": {"Ni23": "O72 2.06, Cl61 2.29, Cl48 2.30, Cl58 2.38, Cl57 2.38"}, "bonds_that_tie_it_to_the_surface_Å": {"Ni23": [2.29, 2.3, 2.38, 2.38]}, "ligands'_bonds_to_metal_atoms_Å": ["HCOO: O72–Ni22 2.18, O72–Ni23 2.06, O74–Ni22 2.07"], "rise_from_its_starting_place_Å": -0.02, "bader_charges_e": {"Ni23": 1.16, "O72": -1.22, "O74": -1.19, "sum over the ligands": -0.65}, "moments_muB": {"cell": 48.0, "Ni23": 1.63, "sizes on the other Ni": "1.59 to 1.62"}, "gap_eV": {"r²SCAN+rVV10": 1.62, "HSE06-D3(BJ)": 3.48}, "band_edges_from_the_vacuum_eV": {"r²SCAN+rVV10": {"highest_filled": -6.67, "lowest_empty": -5.05}, "HSE06-D3(BJ)": {"highest_filled": -7.48, "lowest_empty": -3.99}}, "dipole_e_Å": 0.07, "positions_Å": "Ni22 6.83 3.91 13.57; Ni23 9.71 2.03 13.47; Cl48 9.72 2.09 11.17; Cl57 9.24 4.37 13.55; Cl58 12.06 2.42 13.54; Cl61 10.25 -0.15 13.92; O72 7.70 1.93 13.87; C73 7.45 2.12 15.12; O74 6.96 3.19 15.51; H75 7.70 1.32 15.83"}, {"state": "HCOOH", "formula": "CH₂O₂", "bonded_neighbours_Å": {"H1": "O2 0.97"}, "bader_charges_e": {"H1": 0.59, "O4": -1.21}}, {"state": "HCl", "formula": "HCl", "bonded_neighbours_Å": {"H1": "Cl2 1.28"}, "bader_charges_e": {"H1": 0.29, "Cl2": -0.29}}, {"state": "the surface without its Ni atom and 2 Cl", "formula": "Ni₂₃Cl₄₆", "other_starts_relaxed_by_dft_lie_higher_by_eV": [0.0, 1.11], "bonded_neighbours_Å": {"Cl47": "Ni19 2.32, Ni16 2.32", "Cl57": "Ni23 2.20, Ni19 2.41", "Cl56": "Ni22 2.20, Ni16 2.41", "Ni23": "Cl57 2.20, Cl59 2.24, Cl60 2.29, Cl58 2.30", "Ni22": "Cl56 2.20, Cl63 2.24, Cl54 2.29, Cl45 2.29", "Cl59": "Ni23 2.24, Ni17 2.34", "Ni21": "Cl52 2.36, Cl53 2.37, Cl55 2.38, Cl58 2.40, Cl33 2.40, Cl60 2.44", "Ni17": "Cl61 2.29, Cl33 2.32, Cl59 2.34, Cl48 2.39, Cl60 2.41"}, "moments_muB": {"cell": 46.0, "sizes on the other Ni": "1.59 to 1.64"}, "gap_eV": {"r²SCAN+rVV10": 1.41, "HSE06-D3(BJ)": 3.27}, "dipole_e_Å": 0.2, "positions_Å": "Ni17 15.47 -1.84 13.50; Ni21 15.00 0.59 11.11; Ni22 6.77 4.25 13.47; Ni23 12.85 0.17 13.47; Cl47 9.73 2.09 11.12; Cl56 8.97 4.28 13.61; Cl57 12.05 2.21 13.61; Cl59 13.18 -2.00 13.97"}, {"state": "NiCl(HCOO)", "formula": "NiCHO₂Cl", "other_starts_relaxed_by_dft_lie_higher_by_eV": [0.22], "bonded_neighbours_Å": {"Ni1": "O3 1.97, O5 1.99, Cl2 2.06, C4 2.29"}, "bader_charges_e": {"Ni1": 1.13, "Cl2": -0.54, "O3": -1.19, "O5": -1.19}, "moments_muB": {"molecule": 2.0, "Ni1": 1.63, "Cl2": 0.19}, "homo_lumo_gap_eV": {"r²SCAN+rVV10": 1.9, "HSE06-D3(BJ)": 3.99}, "positions_Å": "Ni1 8.23 9.14 8.14; Cl2 8.29 11.18 8.45; O3 7.64 7.71 6.92; C4 7.41 7.01 7.95; O5 7.65 7.50 9.09; H6 7.01 5.99 7.86"}, {"state": "NiCl₂", "formula": "NiCl₂", "bonded_neighbours_Å": {"Ni1": "Cl3 2.04, Cl2 2.04"}, "bader_charges_e": {"Ni1": 0.99, "Cl3": -0.49}, "moments_muB": {"molecule": 2.0, "Ni1": 1.55, "Cl2": 0.22, "Cl3": 0.22}}]}, "run_times": ["r²SCAN+rVV10 relaxation in our DFT code, with the learned potential PET-MAD choosing the steps, 12 runs (69 to 75 atoms): 149 to 339 s each on 16 vCPUs (AMD EPYC).", "r²SCAN+rVV10 single point in our DFT code, with a search for lower electronic states, 12 runs (69 to 75 atoms): 85 to 208 s each on 16 vCPUs (AMD EPYC).", "search for low forms with the learned potential PET-MAD and D3(BJ), 3 runs (69 to 75 atoms): 461 to 751 s each on 16 vCPUs (AMD EPYC, Intel Xeon).", "search for low forms with the learned potential PET-MAD and D3(BJ), 3 runs (69 to 72 atoms): 618 to 865 s each on 32 vCPUs (AMD EPYC, Intel Xeon).", "rev-vdW-DF2 single point in our DFT code, with a search for lower electronic states, 4 runs (69 to 75 atoms): 80 to 119 s each on 16 vCPUs (AMD EPYC).", "RPBE single point in our DFT code, with a search for lower electronic states, 4 runs (69 to 75 atoms): 42 to 70 s each on 16 vCPUs (AMD EPYC).", "HSE06-D3(BJ) single point in our DFT code, with a search for lower electronic states, 4 runs (69 to 75 atoms): 19 to 25 s each on one H200.", "ωB97M-V single point in our DFT code, with a search for lower electronic states, 4 runs (69 to 75 atoms): 49 to 63 s each on one H200.", "anneals by molecular dynamics, and relaxations with a learned potential, and not DFT, 3 runs (69 to 75 atoms): 103 to 121 s each on one shared H100.", "search for a molecule's low forms with the learned potential OrbMol-v2, 4 runs (2 to 6 atoms): 9 to 20 s each on 8 vCPUs (AMD EPYC, Intel Xeon).", "r²SCAN+rVV10 relaxation of a molecule in our DFT code, with the learned potential OrbMol-v2 choosing the steps, 5 runs (2 to 6 atoms): 13 to 521 s each on 16 vCPUs (AMD EPYC, Intel Xeon).", "r²SCAN+rVV10 single point of a molecule in our DFT code, with a search for lower electronic states, 4 runs (2 to 6 atoms): 37 to 374 s each on 8 vCPUs (AMD EPYC).", "rev-vdW-DF2 single point of a molecule in our DFT code, with a search for lower electronic states, 3 runs (2 to 5 atoms): 21 to 54 s each on 8 vCPUs (AMD EPYC).", "RPBE single point of a molecule in our DFT code, with a search for lower electronic states, 3 runs (2 to 5 atoms): 9 to 25 s each on 8 vCPUs (AMD EPYC).", "HSE06-D3(BJ) single point of a molecule in our DFT code, with a search for lower electronic states, 2 runs (2 to 5 atoms): 17 to 28 s each on 8 vCPUs (AMD EPYC).", "ωB97M-V single point of a molecule in our DFT code, with a search for lower electronic states, 2 runs (2 to 5 atoms): 60 to 72 s each on 8 vCPUs (AMD EPYC).", "r²SCAN+rVV10 single point of a molecule in our DFT code, with a search for lower electronic states (6 atoms): 116 s on 16 vCPUs (AMD EPYC).", "rev-vdW-DF2 single point of a molecule in our DFT code, with a search for lower electronic states (6 atoms): 48 s on 16 vCPUs (AMD EPYC).", "RPBE single point of a molecule in our DFT code, with a search for lower electronic states (6 atoms): 27 s on 16 vCPUs (Intel Xeon).", "HSE06-D3(BJ) single point of a molecule in our DFT code, with a search for lower electronic states, 2 runs (3 to 6 atoms): 13 to 20 s each on one H200.", "ωB97M-V single point of a molecule in our DFT code, with a search for lower electronic states, 2 runs (3 to 6 atoms): 22 to 25 s each on one H200.", "r²SCAN+rVV10 single point of the bulk crystal in our DFT code, with a search for lower electronic states (3 atoms): 4 s on 16 vCPUs (AMD EPYC).", "rev-vdW-DF2 single point of the bulk crystal in our DFT code, with a search for lower electronic states (3 atoms): 5 s on 16 vCPUs (AMD EPYC).", "RPBE single point of the bulk crystal in our DFT code, with a search for lower electronic states (3 atoms): 4 s on 16 vCPUs (AMD EPYC).", "HSE06-D3(BJ) single point of the bulk crystal in our DFT code, with a search for lower electronic states (3 atoms): 46 s on 16 vCPUs (AMD EPYC).", "ωB97M-V single point of the bulk crystal in our DFT code, with a search for lower electronic states (3 atoms): 14 s on one H200."]}